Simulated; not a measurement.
{"formula": "BaRhSn", "space_group": "P2_1/c", "property": "optical response and colour of a metal", "method": {"name": "r²SCAN", "program": "dft", "known_error": "In our tests on 21 metals, its reflectance near 633 nm missed the measured one by 4 percentage points in the median, but by 19 to 28 in copper, TiN and AuAl₂, and in an earlier test by 38 in VN."}, "notes": ["The spectrum is that of independent particles, without local fields or spin–orbit coupling. The free electrons' damping isn't calculated, but taken as 0.1 eV. The transitions between bands are smeared by 0.1 eV, and their lifetimes, which would smooth peaks and dips, are left out.", "A reflectance is a flat surface's at normal incidence, and the colour is that of its mirror reflection in daylight. They and ε are means over polarisations. The film is free-standing and has that mean ε, and the sunlight is AM1.5G. The sphere is far smaller than the wavelength, and a value for a range is a mean over photon energy.", "The lowest plasmon is taken as the first energy at which ε₁ rises through zero with an ε₂ under 2, or under 5 if that zero is sharp. The strongest peak of energy loss can lie far higher. Over 8 eV ε₁ often grazes zero, so the plasmon can be many eV wide, and another zero could have counted. Its energy hasn't been tested against measurement."], "values": {"unscreened_plasma_energy_of_free_electrons_eV": 1.98, "least_unscreened_plasma_energy_over_polarisations_eV": 1.56, "polarisation_of_plasmon_and_onset": "in the direction in which the crystal conducts best", "lowest_plasmon_eV": 10.7, "interband_onset_eV": null, "reflectance_percent": {"450 nm": 42, "550 nm": 45, "633 nm": 47, "650 nm": 48}, "permittivity_at_633_nm": {"ε1": 0.73, "ε2": 13}, "interband_ε2": {"0.5 eV": 46, "0.75 eV": 31, "1 eV": 19, "1.25 eV": 16, "1.5 eV": 18, "2 eV": 12, "3 eV": 8.9, "5 eV": 5.1}, "colour_CIELAB": {"L*": 73, "a*": 1, "b*": 3, "C*": 3}, "sunlight_absorbed_by_an_opaque_piece_percent": 51, "daylight_through_a_10_nm_film_percent": 37, "width_of_hyperbolic_range_eV": 0.0, "absorption_of_a_small_sphere_in_water_um2_per_um3": {"400 to 700 nm": 22, "700 to 1350 nm": 6.8}, "mean_interband_ε2_from_800_to_2500_nm": 24}, "structure": {"cell": {"a": 6.767, "b": 7.179, "c": 8.655, "beta": 123.21}, "sites": [["Ba", "4e", 0.2026, 0.1395, 0.4153], ["Rh", "4e", 0.3779, 0.6126, 0.3297], ["Sn", "4e", 0.2983, 0.6343, 0.5916]], "relaxed_in": "r²SCAN", "starting_structure": "a calculated one from the Open Quantum Materials Database"}, "ground_state": {"method": "r²SCAN", "program": "dft", "energy_above_hull_meV_per_atom": 0, "magnetic_order": "none"}, "notes_on_the_results": {"notes": ["The free electrons' plasma energy is 1.98 eV (2.3 along b, 2.1 nearly perpendicular to the ab plane and 1.6 at 6° from a). The plasmon is given for light polarised in the direction in which the crystal conducts best. That polarisation's ε₁ first rises through zero at 1.22 eV, but with an ε₂ of 15 that is too damped to count as a plasmon. The lowest zero that is sharp, or has little loss, is the plasmon at 10.70 eV.", "For light polarised in the direction in which the crystal conducts best, the ε₂ of the transitions between bands is already over 1 at 0.3 eV, the lowest energy that is looked at, so no onset is given. A clear window, in which it stays under 1 just above the plasmon, is looked for only where the plasmon lies under 5 eV.", "At 633 nm, by axis, ε is −6.2 + 14i at 8° from c, 0.24 + 10i along b and 8.1 + 14i nearly perpendicular to the bc plane. Depending on the polarisation, the reflectance runs from 42 to 58%, a contrast of 16 points.", "The absorption of a small sphere of it in water has no strong, clear peak between 0.5 and 5 eV, but rises to 73 μm² per μm³ by 5 eV. The sphere's plasmon needs ε₁ near −3.5 and a small ε₂.", "From 1.45 eV to 5.82 eV, ε₁ is negative for one polarisation and positive for another, and that is the widest of several such stretches. But to count as hyperbolic it has to be larger in size than ε₂ in both, and no such range is 0.05 eV wide. Within that stretch it comes nearest at 1.96 eV, where ε is −6.2 + 14i at 8° from c and 8.1 + 14i nearly perpendicular to the bc plane."]}, "run_times": {"this_property": ["r²SCAN single point with independent-particle optics (12 atoms, 180 k-points, 90-point k-mesh for the optics, 220 bands, k·p interpolation between the k-points): 63 s on 16 vCPUs (AMD EPYC)."]}}